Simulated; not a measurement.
{"series": "Knocking atoms off a monolayer of MoS₂, then modified (S replaced by F: 12 in the cell, or 8.6 per nm²), along the normal", "what_changes": "the kicked atoms", "about": "These values are gathered from the members' own records, and the series may have further members that aren't given here. A pair of members is compared in the methods that have both. The methods disagree on it if two put it in opposite orders, each by more than any stated margin, and it's otherwise too close to tell if one is within that margin. Signs are counted likewise. A percentage is null where the mean size is within the margin. Agreement between methods doesn't show that they're right.", "quantities": [{"quantity": "the least kick that takes it off, in eV", "methods_and_checks": ["Molecular dynamics in r²SCAN in VASP, on few k-points, with each threshold found to within 3%. Where surfaces are compared, each has one site, chosen for its few bonds to the host, and beside a foreign atom if any is. It needn't be the easiest site. A group's atoms all get the same velocity, and the threshold for a recoil of just one of them could be quite different. A sample was searched again in other functionals. Three thresholds in r²SCAN were checked against electron-beam damage. A threshold's largest part is the energy to free an atom, which was checked by 24 elements' cohesive energies, without zero-point or spin–orbit terms. In r²SCAN those are a mean of 0.36 eV (6%) off, and the differences between elements 0.51 eV (25%), of which 94% have the right sign. The three thresholds meet the marks that were set beforehand, and those differences miss theirs, of 20%. Neither check has a surface of this sort, so it's unchecked."], "members": [{"member": "MoF from atom 16, with 7 bonds to F, Mo and S", "note": "MoF₂ leaves. It probably has to squeeze past another atom. Its own record lists doubts.", "r²SCAN": 10.5, "PBEsol": 11.0, "RPBE": 9.05}, {"member": "MoF₃ from atom 16, with 9 bonds to Mo and S", "r²SCAN": 11.5}]}, {"quantity": "the frozen removal energy, in eV", "methods_and_checks": ["In VASP, on few k-points. The energy to take the kicked atoms far away with every atom frozen, theirs and the slab's, as single points on the r²SCAN structure. The slab and the free atoms are each neutral, and each the lowest that a few starting spins led to. The other methods start from r²SCAN's electronic states, and only rVV10 has long-range dispersion. Nothing relaxes, so it's more than a desorption energy. It can't be measured."], "members": [{"member": "MoF from atom 16, with 7 bonds to F, Mo and S", "note": "Its own record lists doubts.", "r²SCAN": 9.6, "r²SCAN+rVV10": 9.99, "PBEsol": 10.86, "RPBE": 8.41, "HSE06": 8.93}, {"member": "MoF₃ from atom 16, with 9 bonds to Mo and S", "r²SCAN": 12.06, "r²SCAN+rVV10": 12.61, "PBEsol": 12.73, "RPBE": 9.78, "HSE06": 11.15}], "agreement": {"margin": 0.1, "all methods": {"on_each_member's_sign": {"agree": 2, "disagree": 0}, "on_each_pair's_order": {"agree": 1, "disagree": 0}}, "r²SCAN+rVV10 against r²SCAN": {"on_each_member's_sign": {"agree": 2, "disagree": 0}, "on_each_pair's_order": {"agree": 1, "disagree": 0}, "mean_difference": 0.47, "mean_absolute_difference_as_percent_of_the_mean_size": 4.3, "mean_absolute_difference_in_changes_between_members_as_percent_of_their_mean_size": 6.5}, "PBEsol against r²SCAN": {"on_each_member's_sign": {"agree": 2, "disagree": 0}, "on_each_pair's_order": {"agree": 1, "disagree": 0}, "mean_difference": 0.965, "mean_absolute_difference_as_percent_of_the_mean_size": 8.9, "mean_absolute_difference_in_changes_between_members_as_percent_of_their_mean_size": 24.0}, "RPBE against r²SCAN": {"on_each_member's_sign": {"agree": 2, "disagree": 0}, "on_each_pair's_order": {"agree": 1, "disagree": 0}, "mean_difference": -1.74, "mean_absolute_difference_as_percent_of_the_mean_size": 16.0, "mean_absolute_difference_in_changes_between_members_as_percent_of_their_mean_size": 44.3}, "HSE06 against r²SCAN": {"on_each_member's_sign": {"agree": 2, "disagree": 0}, "on_each_pair's_order": {"agree": 1, "disagree": 0}, "mean_difference": -0.79, "mean_absolute_difference_as_percent_of_the_mean_size": 7.3, "mean_absolute_difference_in_changes_between_members_as_percent_of_their_mean_size": 9.8}}}]}